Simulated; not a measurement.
{"formula": "GaSe", "space_group": "C2/m", "property": "doping limits", "method": {"name": "r²SCAN+rVV10 supercells of the charged native defects, at one k-point, corrected for their size, and set against HSE06's band edges", "program": "VASP 6.6.1, with our DFT code for the band edges and the permittivity, and pydefect 0.10.1 for the correction", "known_error": "Where two crystals' limits differed by 0.75 eV or more, the one with the lower value had reached the higher measured carrier density in 26 of 26 p-type pairs, mostly against three oxides, and 36 of 47 n-type ones, and in wide gaps the limits can be too hopeful by 0.7 eV or more."}, "notes": ["The limits are from vacancies of Ga and Se; the vacancy of a whole Ga₂ group; interstitial Ga and Se; the antisites Ga on Se and Se on Ga. Net charges are in brackets, with any spin. The elements' usual charges are no guide here, so each is taken with its electrons paired at growing charges of both signs, up to one that is too great for it, and beyond 4 only as far as its ions' full charges lead. Unpaired electrons are tried where one of those states has a level for them. A listed state needn't be the defect's stable one anywhere in the gap, and at a high charge may include carriers that the host traps beside it. A defect that rebuilds its bonds in a way that wasn't calculated may cost less, which would make a limit too hopeful. No group was calculated as an interstitial. The supercell has 48 atoms, and its images lie 10.0 Å apart. There, at one mean-value k-point, away from Γ, VASP relaxed 164 defect structures with PBEsol, and then, with r²SCAN+rVV10, each defect's best at each charge that it held. A relaxation stops, often at its first step in the second functional, once it is predicted to gain under 4 meV more in the first or 8 meV in the second, and that gain is counted. One that runs out of steps may have up to 50 meV left. The size correction (after Kumagai and Oba) uses a static permittivity of 6.2 to 11.2 by axis.", "A limit is the Fermi level at which the first of these native defects costs nothing, and says nothing of whether a dopant dissolves or is shallow.", "The remaining notes are on the crystal's structure and ground state.", "The gap in r²SCAN+rVV10 is typically 20 to 30% too narrow, by our tests."], "structure": {"cell": {"a": 16.601, "b": 3.757, "c": 9.818, "beta": 104.74}, "sites": [["Ga", "4i", 0.0665, 0, 0.0876], ["Ga", "4i", 0.2539, 0, 0.699], ["Ga", "4i", 0.3623, 0, 0.5754], ["Se", "4i", 0.0441, 0, 0.3296], ["Se", "4i", 0.3438, 0, 0.3202], ["Se", "4i", 0.3423, 0, 0.9418]], "relaxed_in": "r²SCAN+rVV10", "starting_structure": "a calculated one from the Alexandria database"}, "values": {"host_band_gap_eV": 2.15, "p_type_limit_above_valence_band_eV": -0.41, "n_type_limit_below_conduction_band_eV": -0.07, "growth_for_these_limits": "the best for each doping"}, "ground_state": {"method": "r²SCAN+rVV10", "program": "our DFT code", "energy_above_hull_meV_per_atom": 17, "magnetic_order": "none"}, "notes_on_the_results": {"notes": ["Aligned by the mean electrostatic potential, HSE06's valence-band top lies 0.21 eV below r²SCAN+rVV10's, and its conduction-band bottom 0.27 eV above r²SCAN+rVV10's, whose gap is 1.68 eV with the supercell's settings. The chemical potentials are bounded by the crystal's competing phases, calculated in our DFT code with r²SCAN+rVV10 at 0 K. Any lower form of its own formula is ignored.", "p-type limit: −0.41 eV, counted from the valence-band top into the gap, and so inside the band. Only with the Fermi level there would interstitial Ga (3+) cost nothing. This is in the growth that favours p-type doping most, with chemical potentials, counted from the elements at 0 K, of −0.49 eV for Ga and −0.83 eV for Se, in equilibrium with solid Ga₇Se₁₀ (structure by analogy). The limit depends on how stable solid Ga₇Se₁₀ really is, for which only a predicted structure was used.", "In that growth, with the Fermi level at the valence-band top, the formation energies, in the order in which the donors would pin it, are 1.24 eV for interstitial Ga (3+), 1.19 eV for interstitial Ga (2+, spin 1/2), 1.72 eV for the Se vacancy (2+), 4.58 eV for Ga on Se (5+), 2.83 eV for Ga on Se (3+), 3.00 eV for the Ga vacancy (3+), 1.04 eV for interstitial Ga (+), 2.13 eV for the Ga vacancy (2+, spin 1/2), 4.70 eV for interstitial Se (4+), 2.36 eV for interstitial Se (2+), 3.94 eV for Se on Ga (3+), 2.91 eV for Ga on Se (2+, spin 1/2), 3.04 eV for Se on Ga (2+, spin 1/2), 6.40 eV for the Ga₂ vacancy (4+), 5.37 eV for the Ga₂ vacancy (3+, spin 1/2), 2.09 eV for the Se vacancy (+, spin 1/2), 2.22 eV for interstitial Se (+, spin 1/2), 2.36 eV for the Ga vacancy (+, spin 1), 2.55 eV for Se on Ga (+), 2.72 eV for Ga on Se (+), 5.88 eV for the Ga₂ vacancy (2+) and 5.23 eV for the Ga₂ vacancy (+, spin 1/2). Where a defect costs more at a greater charge, by these energies it never takes that charge with the Fermi level in the gap. For a lower form of the Ga₂ vacancy (4+) and a lower form of the Ga₂ vacancy (3+, spin 1/2) there is only a rough estimate from PBEsol, by which each would pin the Fermi level later. Interstitial Ga (3+) has 4 Se at 2.40 to 2.52 Å.", "n-type limit: −0.07 eV, counted from the conduction-band bottom into the gap, and so inside the band. Only with the Fermi level there would the Ga vacancy (3−) cost nothing. By HSE06's edges that is too near the edge to tell whether n-type doping is hindered. This is in the growth that favours n-type doping most, with chemical potentials, counted from the elements at 0 K, of 0.00 eV for Ga and −1.32 eV for Se, in equilibrium with elemental Ga.", "In that growth, with the Fermi level at the conduction-band bottom, the formation energies, in the order in which the acceptors would pin it, are 0.20 eV for the Ga vacancy (3−), 0.31 eV for Ga on Se (3−), 0.28 eV for Ga on Se (2−, spin 1/2), 0.61 eV for the Ga₂ vacancy (4−), 0.38 eV for the Se vacancy (2−), 0.48 eV for the Ga vacancy (2−, spin 1/2), 0.90 eV for the Se vacancy (3−, spin 1/2), 1.43 eV for the Se vacancy (4−), 1.22 eV for the Ga₂ vacancy (3−, spin 1/2), 0.42 eV for Ga on Se (−), 1.64 eV for Se on Ga (3−), 0.69 eV for the Ga vacancy (−), 0.82 eV for the Se vacancy (−, spin 1/2), 3.39 eV for interstitial Se (4−), 2.62 eV for interstitial Ga (3−), 2.85 eV for interstitial Se (3−, spin 1/2), 4.98 eV for interstitial Se (5−, spin 1/2), 2.05 eV for Se on Ga (2−, spin 1/2), 2.19 eV for the Ga₂ vacancy (2−), 2.60 eV for interstitial Ga (2−, spin 1/2), 2.61 eV for interstitial Se (2−), 2.21 eV for interstitial Ga (−), 2.34 eV for Se on Ga (−), 2.67 eV for interstitial Se (−, spin 1/2) and 4.01 eV for the Ga₂ vacancy (−, spin 1/2). Where a defect costs more at a greater charge, by these energies it never takes that charge with the Fermi level in the gap. For Se on Ga (5−) there is only a rough estimate from PBEsol, by which it would pin the Fermi level later. Around the Ga vacancy (3−), one Ga atom nearby moves 1.1 Å, to lie between two empty sites, and then has 6 Se at 2.86 to 3.37 Å and 2 Ga at 3.37 Å.", "The Se vacancy (4+), the Se vacancy (3+), interstitial Se (3+) and Ga on Se (4+) are left out, since each doesn't hold that charge here, and takes electrons from the valence band or from distant atoms. The Ga₂ vacancy (6−) and the Ga₂ vacancy (5−) are left out, since each doesn't hold that charge here, and gives electrons to the conduction band or to distant atoms. Whether a defect holds a charge was tested only in PBEsol or r²SCAN, so a state that is left out might be held with the Fermi level between r²SCAN's band edge and HSE06's. Both limits lie beyond r²SCAN's own band edges, so such a state could pin the Fermi level sooner. A hole or an electron in a wide orbital that is made of a band's own states is taken to move with that band's edge from r²SCAN to HSE06. The formation energies above include that change, which is 0.21 eV for the Ga vacancy (+, spin 1), 0.41 eV for the Ga vacancy (3+), 0.21 eV for the Ga vacancy (2+, spin 1/2), 0.82 eV for the Ga₂ vacancy (2+), 0.41 eV for the Ga₂ vacancy (4+), 0.21 eV for the Ga₂ vacancy (3+, spin 1/2), 0.62 eV for the Ga₂ vacancy (+, spin 1/2), 0.21 eV for the Ga₂ vacancy (−, spin 1/2) and 0.27 eV for interstitial Se (5−, spin 1/2).", "The remaining notes are on the crystal's structure and ground state.", "The crystal lies 17 meV per atom above another structure of this formula, a measured one (COD 2105478) in space group P-6m2."]}, "run_times": {"this_property": ["Our DFT code, r²SCAN single point, 2 runs (12 atoms): 20 s (36 k-points) and 36 s (144 k-points) on 4 vCPUs (AMD EPYC).", "Our DFT code, r²SCAN single point with band energies (12 atoms, 36 k-points, bands at 61 k-points): 8 s on 16 vCPUs (AMD EPYC).", "Our DFT code, r²SCAN single point with band energies (12 atoms, 36 k-points, bands at 5 k-points): 16 s on 4 vCPUs (AMD EPYC).", "Our DFT code, HSE06 single point with band energies (12 atoms, 36 k-points, bands at 3 k-points): 1.9 min on 16 vCPUs (Intel Xeon).", "Our DFT code, r²SCAN single point with band energies (12 atoms, 60 k-points, bands at 4 k-points): 12 s on 4 vCPUs (Intel Xeon).", "Our DFT code, r²SCAN DFPT Γ-point phonons, permittivity and Born charges with their ground state (12 atoms, 60 k-points, further k-points of its own for the field's response): 95 s on 16 vCPUs (Intel Xeon).", "pydefect, finite-size charge corrections, 213 runs: 2 to 3 s each on 4 vCPUs, summing to 7.5 min.", "Its runs, timed or not, include those on the perfect crystal, and any on an element, but not those behind its hull of competing phases."]}}